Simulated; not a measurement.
{"formula": "NiGe", "space_group": "P4/nmm", "property": "plasma frequency and Fermi velocity", "method": {"name": "r²SCAN", "program": "The DFT code and BoltzTraP2 26.3.1", "known_error": "In our tests on 28 metals, its plasma frequencies missed the measured ones by 13% in the median and were mostly too high, most of all in the magnets Fe and FeSn, at 1.7 and 2.6 times the measured."}, "notes": ["BoltzTraP2 interpolated the bands from 356 irreducible k-points. The sums over the Fermi surface are at 300 K, without spin–orbit coupling. The plasma frequency is Drude's, unscreened. All electrons are taken to have one mean free path λ, which isn't calculated. Correlations that make electrons heavier are left out."], "values": {"plasma_frequency_eV": 5.42, "rms_fermi_velocity_1e5_m_per_s": 7.14, "resistivity_times_mean_free_path_1e-16_ohm_m2": 13.2, "lowest_plasma_frequency_eV": 5.29, "highest_plasma_frequency_eV": 5.66, "resistivity_times_mean_free_path_along_best_axis_1e-16_ohm_m2": 11.2, "resistivity_times_mean_free_path_along_worst_axis_1e-16_ohm_m2": 14.5}, "structure": {"origin_choice": 2, "cell": {"a": 3.297, "c": 4.77}, "sites": [["Ni", "2c", 0.25, 0.25, 0.1575], ["Ge", "2c", 0.25, 0.25, 0.6667]], "relaxed_in": "r²SCAN", "starting_structure": "a calculated one from the Alexandria database"}, "ground_state": {"method": "r²SCAN", "program": "dft", "energy_above_hull_meV_per_atom": 122, "magnetic_order": "none"}, "notes_on_the_results": {"notes": ["The plasma frequency is 5.29 eV in the ab plane and 5.66 along c, with a root mean square of 5.42. On their own k-mesh, these sums have 0.29 states per eV and atom at the Fermi level.", "The resistivity times λ is 14.5 × 10⁻¹⁶ Ω m² in the ab plane and 11.2 along c, with a harmonic mean of 13.2.", "The remaining notes are on the crystal's structure and ground state.", "The crystal lies 122 meV per atom above another structure of this formula, a measured one (COD 9008935) in space group Pnma."]}, "run_times": {"this_property": ["r²SCAN single point with band energies, 3 runs (4 atoms, 810 k-points): from 9 s (bands at 144 k-points) to 13 s (bands at 320 k-points) on 4 vCPUs (AMD EPYC), summing to 33 s.", "BoltzTraP2, band interpolation and Boltzmann transport, 2 runs (4 atoms, 4 bands): 10 s (144 irreducible k-points) and 10 s (356 irreducible k-points) on 4 vCPUs (Intel Xeon).", "Together these used 3.5 vCPU-minutes."]}}